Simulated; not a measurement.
{"property": "hyperfine couplings of a paramagnetic defect, as ESR and ENDOR would see them", "host": "orthorhombic Si₂N₂O", "formula": "Si2N2O", "defect": "Al on a site of Si next to an interstitial H", "symbol": "Al_Si–H_i", "charge": 1, "spin_S": "1/2", "method": "Every coupling is calculated by DFT, and not measured, in the plane-wave PAW program VASP 6.6.1 (a patched build), with the tensors as in Szász, Hornos, Marsman and Gali (Phys. Rev. B 88, 075202). Each is under its method's name: the screened hybrid HSE06; DD-PBE0, an unscreened hybrid with a share of 1/ε∞ = 0.311 of exact exchange (with ε∞ from r²SCAN in our DFT code); the meta-GGA r²SCAN; or the GGA PBEsol. With less exact exchange a trapped carrier tends to spread further. The cell has 160 sites, on r²SCAN's lattice from our DFT code, with the Γ point alone, a cutoff of 400 eV and the PAW files Al_GW, H, N, O and Si_GW. The starting structure and the spin came from an earlier search over sites, shapes and spins, in r²SCAN and HSE06 in our DFT code. HSE06 relaxed it at that spin, aiming at forces under 0.05 eV/Å. Each method was then made self-consistent at that one structure and spin, from HSE06's orbitals. The contact term includes VASP's perturbative term for the core's polarisation at N and O, which VASP finds with a GGA's potential in every method. It leaves out the frozen core's polarisation at Al and Si. The calculation is scalar-relativistic, with no spin–orbit coupling, and so has no g shift and no orbital term. It has no vibrations either. Nuclear spins, moments and abundances are from EasySpin's table, after Stone (IAEA INDC(NDS)-0658 and 0650).", "lab_check": "For nuclei other than transition-metal guests' own, the method passed its check against 73 measured couplings of 45 centres: HSE06's median error in a coupling's size was 7%, with 65 within 30%. DD-PBE0's was 7%, r²SCAN's 10% and PBEsol's 19%. HSE06's median error in 16 measured quadrupole couplings' sizes was 8%, and 58 of 71 centres had the point group of their source's model. Signs weren't checked, and many of the measured values were read from abstracts or from others' tables. Another 8 measured centres have no finished calculation.", "known_error": "In tests in HSE06 on a few centres, the largest coupling of the atom with the most spin changed by up to 7% in a cell twice as large (5 centres, in SiC, AlN, Si₃N₄ and HfO₂), by up to 3% with a higher cutoff and finer grids (9 centres), and by under 1% when relaxed further (10). In the first two of those tests, weaker couplings changed by up to 11% and 6%. All of those were at the Γ point. For five more centres in smaller cells of InGaZnO₄, In₂O₃ and ZnO, three of them at a mean-value point, the higher cutoff and finer grids changed none by over 4%. In narrower gaps the spin reaches further, and the errors are larger: for Se⁺ in Si, in PBEsol, 512 sites on a mesh changed the nearest Si's coupling by about 20%, and a weaker one by over a factor of two. Each PAW file was tested on a few small radicals or free ions, against all-electron X2C in PySCF in the same functional, with the coupling's operator by our own code. Each isotope below has VASP's error in a for the worst test with s-like spin, and for the worst with pure p or d spin, whose a comes from polarisation alone, where there was such a test. Those errors are percentages of the all-electron HSE06 value, and a positive one lies on the side away from zero. With p or d spin, much of r²SCAN's and PBEsol's difference from HSE06 in a is this error in the core's treatment, so b and the atoms' spins compare the functionals more fairly. The field gradients weren't tested in that way. Quadrupole couplings of B, Zn, Ga, Ge and In may be somewhat off. Searching 61 defects again, with three times the random moves, found a lower state at 7 of their 183 stable charges (4%).", "definitions": "Couplings are for H = S·A·I, with the state's whole spin S, and include the sign of the isotope's magnetic moment. The isotropic part a is the contact term. The axial part b is half of the dipolar principal value of largest size, so an axial tensor has a + 2b along its axis and a − b across it. At g = 2, 28.0 MHz splits a line by 1 mT. Vzz is the electric field gradient's principal value of largest size, and η is |Vxx − Vyy|/|Vzz|. In the methods other than HSE06, b and Vzz are from the principal values whose axes lie nearest to HSE06's. An atom's spin is the net spin, in electrons, of all the space that is nearer to it than to any other atom, so a vacancy's is shared among its neighbours. The parts by angular momentum are those within its PAW sphere, which misses much of a diffuse orbital and can take in some of a neighbour's. Places are in Å from the defect's middle. They and the axes are in the Cartesian frame of the primitive cell below. A small v is a vacancy.", "notes": ["The quadrupole coupling of Al may be somewhat too small, through its PAW file."], "structure_in_HSE06": {"in_words": "One Al lies on a 4-fold site of Si, with 1 O at 1.68 Å and 3 N at 1.78 to 1.93 Å. One H lies between the sites, with 1 N at 1.03 Å. Those two atoms are 2.32 Å apart.", "atoms_as_element_x_y_z_spin": ["Al -0.34 1.09 -0.20 0.00", "H 0.34 -1.09 0.20 0.00", "N -0.57 -0.70 0.49 0.00", "O 1.31 1.37 -0.04 0.02", "N -1.45 2.25 0.55 0.02", "N -0.84 0.78 -1.99 0.76", "Si -0.36 -0.71 2.27 0.00", "Si -1.70 -1.87 -0.26 0.00", "O 1.21 -1.01 2.44 0.00"]}, "spin_on_all_atoms_by_element": {"HSE06": {"Al": 0.0, "H": 0.0, "N": 0.93, "O": 0.08, "Si": -0.01}, "DD-PBE0": {"Al": 0.0, "H": 0.0, "N": 0.94, "O": 0.07, "Si": -0.01}, "r²SCAN": {"Al": -0.01, "H": 0.0, "N": 0.91, "O": 0.11, "Si": -0.02}, "PBEsol": {"Al": 0.0, "H": 0.0, "N": 0.87, "O": 0.14, "Si": -0.01}}, "isotopes": {"²⁷Al": {"I": "5/2", "γ/2π_MHz/T": 11.103, "Q_barn": 0.1466, "natural_abundance_percent": 100.0, "tests_on_radicals": {"with s-like spin": {"all_electron_a_in_HSE06_MHz": 640, "VASP's_error_percent": {"HSE06": -1, "r²SCAN": -5, "PBEsol": 0}}, "with pure p spin": {"all_electron_a_in_HSE06_MHz": -118, "VASP's_error_percent": {"HSE06": 4, "r²SCAN": 11, "PBEsol": -4}}, "VASP's_error_in_b_in_HSE06_percent": 0}}, "¹H": {"I": "1/2", "γ/2π_MHz/T": 42.577, "natural_abundance_percent": 99.9885, "tests_on_radicals": {"with s-like spin": {"all_electron_a_in_HSE06_MHz": 1440, "VASP's_error_percent": {"HSE06": 0, "r²SCAN": 1, "PBEsol": 0}}}}, "¹⁴N": {"I": "1", "γ/2π_MHz/T": 3.078, "Q_barn": 0.02044, "natural_abundance_percent": 99.632, "tests_on_radicals": {"with s-like spin": {"all_electron_a_in_HSE06_MHz": 127, "VASP's_error_percent": {"HSE06": 2, "r²SCAN": 13, "PBEsol": 5}}, "with pure p spin": {"all_electron_a_in_HSE06_MHz": 26.2, "VASP's_error_percent": {"HSE06": 6, "r²SCAN": 67, "PBEsol": 22}}, "VASP's_error_in_b_in_HSE06_percent": 3}}, "²⁹Si": {"I": "1/2", "γ/2π_MHz/T": -8.465, "natural_abundance_percent": 4.6832, "tests_on_radicals": {"with s-like spin": {"all_electron_a_in_HSE06_MHz": -416, "VASP's_error_percent": {"HSE06": 1, "r²SCAN": -5, "PBEsol": 2}}, "with pure p spin": {"all_electron_a_in_HSE06_MHz": -145, "VASP's_error_percent": {"HSE06": 3, "r²SCAN": -15, "PBEsol": 8}}, "VASP's_error_in_b_in_HSE06_percent": -1}}, "¹⁷O": {"I": "5/2", "γ/2π_MHz/T": -5.774, "Q_barn": -0.0256, "natural_abundance_percent": 0.038, "tests_on_radicals": {"with s-like spin": {"all_electron_a_in_HSE06_MHz": -275, "VASP's_error_percent": {"HSE06": 3, "r²SCAN": 15, "PBEsol": 6}}, "with pure p spin": {"all_electron_a_in_HSE06_MHz": -58.8, "VASP's_error_percent": {"HSE06": 5, "r²SCAN": 69, "PBEsol": 19}}, "VASP's_error_in_b_in_HSE06_percent": 2}}}, "about_the_shells": "No symmetry was imposed on the runs. The approximate point group has those of the crystal's operations that keep the nearby atoms within 0.07 Å (0.2 Å in a flexible network, if its bonds match), and the main spins and their couplings within 15%, in HSE06 or on a mesh if one was run. Spins and tensors are averaged over it, since the supercell and its k-point often have less symmetry than the defect. Where they split like nuclei by more than that, the group found is too low. A shell is the nuclei of one element that lie about as far from the defect's middle and whose principal values match within about 5% of the largest, by symmetry or by chance. Its values are their mean, and its place, neighbours and axis are those of one of them. Only the defect's own atoms, those with the most spin and the most strongly coupled are given, and none that lies nearly as close to the defect's image in the next cell. The values are for one frozen structure, whose spin can be gathered on fewer atoms than ESR finds. A real centre that hops or tunnels between like distortions shows their average, and one on another of the host's sites may differ.", "approximate_point_group": "C1", "shells": [{"nucleus": "²⁷Al", "count": 1, "role": "the defect's own", "place_Å": "-0.34 1.09 -0.20", "from_the_nearest_atom_with_the_most_spin_Å": 1.88, "neighbours": "1 O at 1.68 Å and 3 N at 1.78 to 1.93 Å", "spin_on_each_atom": {"HSE06": -0.003, "DD-PBE0": -0.002, "r²SCAN": -0.005, "PBEsol": -0.002}, "spin_in_its_sphere_in_HSE06": {"s": -0.003, "p": -0.005, "d": 0.001}, "isotropic_a_MHz": {"HSE06": -23.1, "DD-PBE0": -24.1, "r²SCAN": -21.0, "PBEsol": -14.6}, "axial_b_MHz": {"HSE06": 0.54, "DD-PBE0": 0.52, "r²SCAN": 0.37, "PBEsol": 0.32}, "principal_values_in_HSE06_MHz": [-23.9, -23.4, -22.0], "axis_of_b_in_HSE06": "0.30 0.12 0.94", "quadrupole_coupling_eQVzz/h_MHz": {"HSE06": -12.6, "DD-PBE0": -12.9, "r²SCAN": -11.6, "PBEsol": -11.1}, "η_in_HSE06": 0.94}, {"nucleus": "¹H", "count": 1, "role": "the defect's own", "place_Å": "0.34 -1.09 0.20", "from_the_nearest_atom_with_the_most_spin_Å": 3.11, "neighbours": "1 N at 1.03 Å", "spin_on_each_atom": {"HSE06": 0.0, "DD-PBE0": 0.0, "r²SCAN": 0.0, "PBEsol": 0.0}, "isotropic_a_MHz": {"HSE06": -0.33, "DD-PBE0": -0.29, "r²SCAN": -0.4, "PBEsol": -0.19}, "axial_b_MHz": {"HSE06": 1.8, "DD-PBE0": 1.91, "r²SCAN": 1.38, "PBEsol": 0.98}, "principal_values_in_HSE06_MHz": [3.26, -2.22, -2.04], "axis_of_b_in_HSE06": "0.40 -0.58 0.71"}, {"nucleus": "¹⁴N", "count": 1, "role": "the one with the most spin in HSE06", "place_Å": "-0.84 0.78 -1.99", "neighbours": "2 Si at 1.77 Å and 1 Al at 1.88 Å", "spin_on_each_atom": {"HSE06": 0.758, "DD-PBE0": 0.808, "r²SCAN": 0.59, "PBEsol": 0.411}, "spin_in_its_sphere_in_HSE06": {"s": 0.018, "p": 0.486}, "isotropic_a_MHz": {"HSE06": 23.7, "DD-PBE0": 25.8, "r²SCAN": 34.4, "PBEsol": 9.21}, "core's_part_of_a_in_HSE06_MHz": -35.3, "axial_b_MHz": {"HSE06": 35.8, "DD-PBE0": 37.9, "r²SCAN": 28.5, "PBEsol": 18.9}, "principal_values_in_HSE06_MHz": [95.2, -12.1, -12.0], "axis_of_b_in_HSE06": "0.86 0.44 -0.28", "quadrupole_coupling_eQVzz/h_MHz": {"HSE06": 4.56, "DD-PBE0": 4.95, "r²SCAN": 3.18, "PBEsol": 1.58}, "η_in_HSE06": 0.35}, {"nucleus": "²⁹Si", "count": 1, "place_Å": "-0.36 -0.75 -2.75", "from_the_nearest_atom_with_the_most_spin_Å": 1.77, "neighbours": "1 O at 1.61 Å and 3 N at 1.70 to 1.77 Å", "spin_on_each_atom": {"HSE06": -0.004, "DD-PBE0": -0.004, "r²SCAN": -0.006, "PBEsol": 0.0}, "spin_in_its_sphere_in_HSE06": {"s": -0.003, "p": -0.008, "d": 0.002}, "isotropic_a_MHz": {"HSE06": 26.1, "DD-PBE0": 27.7, "r²SCAN": 22.2, "PBEsol": 14.5}, "axial_b_MHz": {"HSE06": 0.38, "DD-PBE0": 0.37, "r²SCAN": 0.35, "PBEsol": 0.15}, "principal_values_in_HSE06_MHz": [26.8, 26.0, 25.4], "axis_of_b_in_HSE06": "0.83 0.56 -0.01"}, {"nucleus": "²⁹Si", "count": 1, "place_Å": "-1.73 2.12 -2.73", "from_the_nearest_atom_with_the_most_spin_Å": 1.77, "neighbours": "1 O at 1.60 Å and 3 N at 1.70 to 1.77 Å", "spin_on_each_atom": {"HSE06": -0.007, "DD-PBE0": -0.006, "r²SCAN": -0.01, "PBEsol": -0.004}, "spin_in_its_sphere_in_HSE06": {"s": -0.003, "p": -0.009}, "isotropic_a_MHz": {"HSE06": 24.2, "DD-PBE0": 25.5, "r²SCAN": 21.3, "PBEsol": 14.1}, "axial_b_MHz": {"HSE06": -0.22, "DD-PBE0": -0.21, "r²SCAN": -0.3, "PBEsol": -0.14}, "principal_values_in_HSE06_MHz": [24.6, 24.3, 23.8], "axis_of_b_in_HSE06": "-0.06 0.12 0.99"}, {"nucleus": "¹⁷O", "count": 1, "place_Å": "-3.26 1.74 -2.43", "from_the_nearest_atom_with_the_most_spin_Å": 2.64, "neighbours": "2 Si at 1.60 to 1.64 Å", "spin_on_each_atom": {"HSE06": 0.029, "DD-PBE0": 0.026, "r²SCAN": 0.032, "PBEsol": 0.032}, "spin_in_its_sphere_in_HSE06": {"s": 0.002, "p": 0.027}, "isotropic_a_MHz": {"HSE06": -11.2, "DD-PBE0": -12.5, "r²SCAN": -10.3, "PBEsol": -5.86}, "core's_part_of_a_in_HSE06_MHz": 4.28, "axial_b_MHz": {"HSE06": -5.56, "DD-PBE0": -5.08, "r²SCAN": -6.13, "PBEsol": -5.54}, "principal_values_in_HSE06_MHz": [-22.3, -5.63, -5.61], "axis_of_b_in_HSE06": "-0.47 0.79 -0.38", "quadrupole_coupling_eQVzz/h_MHz": {"HSE06": -5.03, "DD-PBE0": -5.14, "r²SCAN": -4.61, "PBEsol": -4.48}, "η_in_HSE06": 0.27}, {"nucleus": "¹⁴N", "count": 1, "place_Å": "-1.29 -1.94 -1.93", "from_the_nearest_atom_with_the_most_spin_Å": 2.76, "neighbours": "3 Si at 1.72 to 1.76 Å", "spin_on_each_atom": {"HSE06": 0.051, "DD-PBE0": 0.044, "r²SCAN": 0.056, "PBEsol": 0.051}, "spin_in_its_sphere_in_HSE06": {"s": 0.002, "p": 0.037}, "isotropic_a_MHz": {"HSE06": 4.78, "DD-PBE0": 4.93, "r²SCAN": 5.49, "PBEsol": 3.34}, "core's_part_of_a_in_HSE06_MHz": -2.74, "axial_b_MHz": {"HSE06": 2.89, "DD-PBE0": 2.58, "r²SCAN": 3.08, "PBEsol": 2.59}, "principal_values_in_HSE06_MHz": [10.6, 1.93, 1.83], "axis_of_b_in_HSE06": "-0.51 0.84 -0.18", "quadrupole_coupling_eQVzz/h_MHz": {"HSE06": -2.05, "DD-PBE0": -2.13, "r²SCAN": -1.86, "PBEsol": -1.79}, "η_in_HSE06": 0.19}, {"nucleus": "¹⁷O", "count": 1, "place_Å": "1.20 -0.92 -2.39", "from_the_nearest_atom_with_the_most_spin_Å": 2.68, "neighbours": "2 Si at 1.61 to 1.65 Å", "spin_on_each_atom": {"HSE06": 0.023, "DD-PBE0": 0.021, "r²SCAN": 0.027, "PBEsol": 0.026}, "spin_in_its_sphere_in_HSE06": {"p": 0.022}, "isotropic_a_MHz": {"HSE06": -0.23, "DD-PBE0": -0.66, "r²SCAN": -1.28, "PBEsol": 0.2}, "core's_part_of_a_in_HSE06_MHz": 3.71, "axial_b_MHz": {"HSE06": -4.64, "DD-PBE0": -4.25, "r²SCAN": -5.2, "PBEsol": -4.67}, "principal_values_in_HSE06_MHz": [-9.5, 4.47, 4.34], "axis_of_b_in_HSE06": "-0.26 0.97 -0.01", "quadrupole_coupling_eQVzz/h_MHz": {"HSE06": -5.17, "DD-PBE0": -5.23, "r²SCAN": -4.87, "PBEsol": -4.82}, "η_in_HSE06": 0.05}], "agreement_between_methods": {"about": "Each is against HSE06. The overlap is 1 − Σ|s − s′|/Σ(|s| + |s′|) over all atoms, and is 1 where their spins are the same. The counts and the mean are over the shells above that have a principal value of 5 MHz or more in HSE06, and the mean is of the changes' sizes, in the principal value whose axis lies nearest to that of HSE06's largest.", "DD-PBE0": {"overlap_of_the_atoms'_spins": 0.95, "shells_with_the_same_sign_of_a": "7 of 7", "same_strongest_shell": true, "mean_change_in_the_largest_principal_value_percent": 4}, "r²SCAN": {"overlap_of_the_atoms'_spins": 0.82, "shells_with_the_same_sign_of_a": "7 of 7", "same_strongest_shell": true, "mean_change_in_the_largest_principal_value_percent": 10}, "PBEsol": {"overlap_of_the_atoms'_spins": 0.66, "shells_with_the_same_sign_of_a": "6 of 7", "same_strongest_shell": true, "mean_change_in_the_largest_principal_value_percent": 32}}, "host_crystal": {"space_group": "Cmc2_1", "primitive_cell_Å": ["0.0000 0.0000 4.8559", "4.4423 2.7505 0.0000", "-4.4423 2.7505 0.0000"], "supercell_matrix": [[-2, 2, 1], [-2, -2, -1], [0, -2, 1]], "nearest_image_Å": 13.5}, "run_times": ["a rough start in PBEsol or PBEsol+U, an HSE06 relaxation, and the couplings in HSE06 and then in the three other methods, in VASP (161 atoms): 4,775 s on 16 vCPUs (AMD EPYC)."]}